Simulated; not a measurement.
{"formula": "P", "space_group": "Cmce", "property": "a calculation that gave no result", "of": {"calculation": "a core-hole calculation", "settings": {"element": "P", "functional": "hse06"}}, "method": {"name": "a core-hole calculation in HSE06, for the crystal as relaxed in r²SCAN+rVV10", "program": "dft"}, "caution": "The crystal's structure or ground state is in some doubt; see the notes after the results.", "structure": {"cell": {"a": 3.302, "b": 10.695, "c": 4.467}, "sites": [["P", "8f", 0, 0.0991, 0.0851]], "relaxed_in": "r²SCAN+rVV10", "starting_structure": "a measured one from the Crystallography Open Database"}, "ground_state": {"method": "r²SCAN+rVV10", "program": "dft", "energy_above_hull_meV_per_atom": 0, "magnetic_order": "none"}, "notes_on_the_results": {"notes": ["The DFT code gave no binding energy for this hole.", "The remaining notes are on the crystal's structure and ground state.", "The ground state's bands, in r²SCAN+rVV10, touch or overlap only slightly, and that functional can close a real gap."]}, "run_times": {"this_calculation": ["HSE06 single point (4 atoms, 384 k-points): 17 s on 16 vCPUs (Intel Xeon).", "HSE06 ΔSCF core-level binding energy from a ground state and a spin-polarised core-hole run (24 atoms, 4×4×4 k-mesh): 12 min on 32 vCPUs (AMD EPYC).", "Together these used 6.4 vCPU-hours."]}}